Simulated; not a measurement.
{"material": "amorphous SiO₂/largely crystalline HfO₂ with an oxide layer of 50% Po and 50% Zr", "family": "dipole layers between amorphous silica and largely crystalline hafnia", "design": {"dopant": "Zr", "codopant": "Po", "share": 50}, "added_cations_1e14_per_cm2": {"Po": 3.63, "Zr": 3.63}, "method": "Learned potentials made this structure. NEP89 quenched the two films, and PET-MAD relaxed them, and then, with every mass set to 25 u, melted the middle of the stack at 5000 K, held it at 3200 K for 4.5 ps, cooled it to 1400 K in 9 ps and then to 100 K, and relaxed it. r²SCAN at 500 eV (PAW, Γ point, dipole correction) then relaxed it for up to 12 steps, towards 0.12 eV/Å. Atoms tagged 0 stayed where the potentials put them, and those tagged 2 moved as one body. The undoped stacks' and crystalline oxides' values were calculated beforehand in the DFT code, with the same PAW files. A threshold shift is the vacuum step of a blank, which is the same stack with a layer of HfO₂, less this stack's.", "check_against_measurements": "This method missed its check: for six elements, differences between mean shifts were 0.32 V off, where 0.25 was allowed and predicting no change gives 0.44. That supports a large change's direction, and not its size. The other quantities are unchecked. No measured shift was compared for Po. No measured shift was compared for Zr.", "limits": "There is no silicon channel, gate metal or fixed charge, and the layer was put at the interface by hand. The potentials have no explicit long-range electrostatics. PET-MAD's energies favour large dipoles more than r²SCAN's do, so it probably exaggerates differences between layers. The slab's free faces can set its gap. The melt's height is fixed by an assumed volume for each oxide, which the added thickness mostly repeats.", "note": "This is one small glass. Its step scatters from glass to glass by 0.6 to 1.2 V, depending on the layer, so only the mean of many is a prediction. A state's shares are as the DFT code divides it among the atoms, and another division would give other shares.", "zero_of_the_shifts": "The blank only adds HfO₂ to HfO₂, which should shift nothing, yet its vacuum step lies 0.26 ± 0.05 V from that of the stack with no layer, for an unknown cause. So the zero of these shifts is unsure by about that much, and those from the blank were mostly more negative than the measured ones.", "threshold_shift_of_all_cells_V": {"mean": -0.656, "standard_error": 0.065, "cells": 125, "mean_from_the_stack_with_no_layer": -0.385}, "r2SCAN": {"vacuum_step_hafnia_less_silica_eV": -1.927, "slab_gap_eV": 2.388, "highest_filled_state_shares": {"O": 0.38, "Si": 0.01, "Hf": 0.09, "Zr": 0.01, "Po": 0.51}, "lowest_empty_state_shares": {"O": 0.46, "Si": 0.0, "Hf": 0.08, "Zr": 0.05, "Po": 0.41}, "threshold_shift_V": 0.309, "largest_force_left_eV_per_angstrom": 0.796, "dopants": {"Po": {"effective_coordination_number": 3.55, "oxygen_bond_angstrom": 2.125, "share_of_its_oxygens_on_Si": 0.07, "share_of_its_oxygens_on_Hf": 0.71}, "Zr": {"effective_coordination_number": 5.52, "oxygen_bond_angstrom": 2.096, "share_of_its_oxygens_on_Si": 0.24, "share_of_its_oxygens_on_Hf": 0.62}}, "Si_O_Si_bridges": 41, "oxygens_on_one_Si": 14, "O_O_bonds": 1}, "structure_from_the_learned_potentials": {"cell_angstrom": [10.5, 10.5, 29.0], "elements": "O O O O Si O Si O O O O O Si O O Si Si Si O Si Si O O O Si O Si O O Si O O O Si O O O O O Si Si O O Si O O O O O Si Si O O O O O O Si Si O Si O O O Si Si O O Si O O Si O O Hf Hf O O O O O O O O O Hf Hf O Hf O Hf Hf Hf Hf O O Hf O Hf O O O O O O O O Hf Hf O Hf Hf Hf O O O Hf O O O O O O Hf O Hf O O O O O O Hf Hf O O O Hf O O O O Hf Hf Zr O O O Po O Po O O Po Zr O O O Po O Zr O Zr O O O O O", "tags": "101100001101111010111001000011101101111100010001011101000000111001010010112112121122211212111222212212111212222211222221211211111212212111122212111111111111111111111111", "positions_angstrom": [[4.472, 6.386, 11.399], [8.443, 6.073, 7.6], [6.071, 4.511, 12.062], [4.912, 8.724, 10.191], [9.724, 2.888, 8.082], [2.887, 0.908, 7.786], [4.263, 3.494, 6.754], [10.034, 6.24, 5.59], [0.749, 9.177, 9.925], [2.054, 0.347, 11.475], [4.219, 4.968, 6.087], [9.548, 6.525, 10.169], [3.479, 1.817, 8.996], [3.011, 7.25, 9.036], [0.299, 6.174, 12.617], [7.697, 0.242, 5.612], [1.678, 1.917, 11.353], [8.454, 5.959, 5.967], [8.026, 2.795, 11.543], [3.033, 3.292, 13.834], [6.036, 3.323, 16.61], [3.634, 6.554, 7.949], [2.22, 6.694, 5.785], [9.044, 0.342, 11.547], [1.938, 1.7, 6.7], [7.77, 4.581, 5.377], [6.352, 8.117, 5.871], [4.83, 7.526, 5.727], [7.628, 4.784, 9.808], [5.486, 10.236, 10.359], [0.13, 2.349, 11.368], [3.028, 2.708, 5.998], [8.91, 8.786, 8.719], [8.91, 5.503, 9.059], [8.655, 2.882, 6.894], [9.164, 1.908, 9.27], [5.637, 0.186, 11.9], [5.416, 6.548, 13.962], [2.319, 2.342, 9.96], [9.18, 1.806, 10.892], [7.491, 9.409, 8.254], [9.236, 10.458, 5.168], [0.541, 7.594, 7.685], [1.538, 9.329, 11.334], [6.641, 9.567, 5.139], [3.904, 3.24, 8.346], [10.012, 4.357, 8.716], [6.874, 10.088, 9.573], [6.643, 8.289, 7.454], [4.995, 5.542, 12.714], [7.519, 4.348, 11.386], [2.695, 8.221, 11.358], [7.672, 0.173, 7.246], [0.734, 9.043, 12.676], [0.144, 10.117, 7.453], [0.609, 8.67, 5.284], [5.844, 3.1, 6.583], [0.024, 8.908, 8.533], [0.727, 7.261, 6.085], [7.322, 1.73, 5.059], [9.432, 6.596, 11.824], [1.86, 3.896, 14.776], [3.91, 4.577, 13.4], [1.306, 0.767, 5.528], [0.179, 10.134, 5.822], [3.851, 7.556, 10.47], [0.671, 2.4, 7.501], [8.424, 5.384, 12.214], [3.73, 6.478, 6.351], [7.495, 7.1, 5.325], [4.616, 0.923, 9.688], [7.357, 3.101, 5.966], [10.239, 0.296, 18.103], [2.364, 3.901, 18.518], [7.353, 7.107, 23.513], [0.828, 3.481, 19.781], [2.045, 1.683, 19.815], [8.5, 1.858, 23.94], [2.553, 6.698, 19.078], [8.827, 3.609, 22.128], [7.37, 1.859, 19.967], [10.132, 8.894, 20.338], [3.25, 5.354, 23.938], [0.853, 3.605, 21.935], [0.814, 8.857, 23.893], [0.778, 0.056, 19.842], [8.77, 1.801, 18.431], [8.502, 8.856, 23.941], [6.4, 3.674, 19.827], [6.101, 3.61, 21.928], [3.767, 5.364, 18.175], [3.575, 2.042, 18.562], [0.757, 7.252, 19.799], [7.353, 3.607, 23.514], [3.256, 8.861, 23.937], [6.06, 8.859, 23.882], [4.692, 8.86, 22.407], [10.045, 1.807, 20.276], [9.944, 8.858, 22.418], [3.255, 1.858, 23.936], [8.799, 7.966, 12.397], [3.572, 3.607, 22.12], [2.164, 10.22, 14.932], [4.411, 0.004, 18.267], [4.968, 8.832, 20.249], [3.576, 7.108, 22.128], [4.818, 3.654, 18.65], [4.692, 1.859, 22.407], [7.356, 0.106, 23.514], [0.811, 1.859, 23.895], [9.944, 1.858, 22.42], [2.106, 3.606, 23.517], [6.072, 0.112, 19.67], [7.278, 8.643, 19.165], [8.825, 7.111, 22.122], [6.056, 5.358, 23.885], [2.106, 7.107, 23.518], [6.102, 7.106, 21.926], [0.855, 7.11, 21.934], [7.211, 3.265, 17.807], [3.576, 0.11, 22.12], [6.443, 8.811, 15.965], [5.071, 7.137, 18.179], [2.11, 0.107, 23.519], [4.91, 5.46, 20.271], [6.268, 7.004, 19.863], [10.288, 9.152, 15.405], [2.152, 9.096, 19.809], [4.838, 1.704, 20.228], [0.808, 5.362, 23.886], [4.953, 2.082, 16.816], [8.498, 5.36, 23.937], [4.689, 5.357, 22.409], [5.351, 6.916, 15.956], [6.06, 1.86, 23.881], [9.852, 7.1, 18.3], [7.468, 5.396, 19.587], [8.444, 2.074, 14.584], [6.805, 2.991, 15.236], [8.828, 0.107, 22.128], [0.854, 0.106, 21.938], [6.103, 0.107, 21.928], [3.849, 0.589, 15.809], [9.94, 5.361, 22.413], [0.446, 0.484, 16.028], [9.987, 3.46, 18.337], [10.236, 5.916, 15.829], [7.46, 6.796, 16.867], [8.07, 8.906, 17.246], [3.787, 2.019, 14.47], [5.928, 9.66, 13.687], [2.345, 1.263, 16.974], [9.191, 1.73, 16.366], [9.005, 5.475, 17.444], [9.459, 9.725, 13.16], [7.671, 0.19, 14.06], [3.36, 6.381, 16.428], [7.306, 0.32, 17.976], [1.933, 8.185, 15.44], [1.709, 8.805, 17.33], [3.539, 8.61, 18.434], [9.395, 3.661, 14.032], [0.278, 4.934, 14.192], [5.411, 4.862, 16.554], [2.333, 2.792, 12.491], [0.119, 5.361, 20.283], [3.984, 8.784, 16.007], [10.196, 0.96, 14.18]]}, "structure_after_r2SCAN": {"cell_angstrom": [10.5, 10.5, 29.0], "elements": "O O O O Si O Si O O O O O Si O O Si Si Si O Si Si O O O Si O Si O O Si O O O Si O O O O O Si Si O O Si O O O O O Si Si O O O O O O Si Si O Si O O O Si Si O O Si O O Si O O Hf Hf O O O O O O O O O Hf Hf O Hf O Hf Hf Hf Hf O O Hf O Hf O O O O O O O O Hf Hf O Hf Hf Hf O O O Hf O O O O O O Hf O Hf O O O O O O Hf Hf O O O Hf O O O O Hf Hf Zr O O O Po O Po O O Po Zr O O O Po O Zr O Zr O O O O O", "tags": "101100001101111010111001000011101101111100010001011101000000111001010010112112121122211212111222212212111212222211222221211211111212212111122212111111111111111111111111", "positions_angstrom": [[4.248, 6.237, 11.129], [8.443, 6.073, 7.6], [6.121, 4.597, 11.93], [4.956, 8.653, 10.221], [9.724, 2.888, 8.082], [2.887, 0.908, 7.786], [4.263, 3.494, 6.754], [10.034, 6.24, 5.59], [0.805, 9.26, 9.864], [1.889, 0.377, 11.634], [4.219, 4.968, 6.087], [9.527, 6.499, 10.136], [3.468, 1.82, 9.001], [3.006, 7.488, 8.847], [0.384, 6.122, 12.524], [7.697, 0.242, 5.612], [1.492, 1.915, 11.344], [8.454, 5.959, 5.967], [7.886, 2.62, 11.548], [2.889, 3.184, 13.685], [5.581, 3.112, 16.141], [3.634, 6.554, 7.949], [2.22, 6.694, 5.785], [8.852, 0.173, 11.36], [1.938, 1.7, 6.7], [7.77, 4.581, 5.377], [6.352, 8.117, 5.871], [4.83, 7.526, 5.727], [7.644, 4.7, 9.76], [5.446, 10.206, 10.31], [-0.054, 2.232, 11.138], [3.028, 2.708, 5.998], [8.91, 8.794, 8.749], [8.899, 5.481, 9.03], [8.655, 2.882, 6.894], [9.0, 1.891, 9.166], [5.555, 0.221, 11.822], [5.082, 6.436, 13.672], [2.399, 2.33, 10.09], [9.001, 1.639, 10.758], [7.491, 9.409, 8.254], [9.236, 10.458, 5.168], [0.541, 7.594, 7.685], [1.462, 9.344, 11.335], [6.641, 9.567, 5.139], [3.904, 3.24, 8.346], [10.012, 4.357, 8.716], [6.848, 10.088, 9.552], [6.643, 8.289, 7.454], [4.819, 5.415, 12.431], [7.539, 4.226, 11.31], [2.714, 8.324, 11.332], [7.672, 0.173, 7.246], [0.494, 8.86, 12.494], [0.144, 10.117, 7.453], [0.609, 8.67, 5.284], [5.844, 3.1, 6.583], [0.024, 8.908, 8.533], [0.727, 7.261, 6.085], [7.322, 1.73, 5.059], [9.466, 6.441, 11.776], [1.948, 3.873, 14.81], [3.834, 4.274, 12.984], [1.306, 0.767, 5.528], [0.179, 10.134, 5.822], [3.773, 7.575, 10.365], [0.671, 2.4, 7.501], [8.717, 5.0, 12.126], [3.73, 6.478, 6.351], [7.495, 7.1, 5.325], [4.596, 0.874, 9.608], [7.357, 3.101, 5.966], [9.756, 0.078, 17.693], [1.784, 3.689, 18.046], [6.778, 6.878, 23.054], [0.262, 3.278, 19.324], [1.508, 1.48, 19.364], [7.926, 1.629, 23.482], [2.017, 6.477, 18.58], [8.252, 3.38, 21.669], [6.811, 1.644, 19.527], [9.593, 8.657, 19.854], [2.676, 5.125, 23.479], [0.278, 3.376, 21.476], [0.239, 8.628, 23.434], [0.283, -0.171, 19.409], [8.232, 1.598, 18.002], [7.927, 8.627, 23.482], [5.826, 3.457, 19.374], [5.527, 3.381, 21.469], [3.171, 5.126, 17.607], [3.031, 1.862, 18.11], [0.217, 7.012, 19.326], [6.778, 3.379, 23.055], [2.682, 8.632, 23.478], [5.486, 8.63, 23.423], [4.118, 8.631, 21.948], [9.497, 1.608, 19.806], [9.37, 8.629, 21.96], [2.681, 1.629, 23.478], [8.588, 7.652, 12.382], [2.998, 3.379, 21.661], [1.774, 10.016, 14.578], [3.907, -0.205, 17.792], [4.417, 8.619, 19.777], [3.002, 6.879, 21.669], [4.251, 3.478, 18.179], [4.117, 1.631, 21.948], [6.781, -0.122, 23.055], [0.237, 1.63, 23.436], [9.369, 1.63, 21.961], [1.531, 3.377, 23.058], [5.532, -0.102, 19.216], [6.771, 8.331, 18.734], [8.25, 6.882, 21.663], [5.481, 5.13, 23.426], [1.531, 6.879, 23.059], [5.528, 6.877, 21.467], [0.28, 6.882, 21.475], [6.709, 3.067, 17.364], [3.001, -0.118, 21.662], [6.022, 8.611, 15.721], [4.553, 6.85, 17.759], [1.536, -0.122, 23.06], [4.346, 5.217, 19.855], [5.744, 6.694, 19.435], [9.808, 9.002, 15.004], [1.632, 8.86, 19.382], [4.291, 1.491, 19.765], [0.234, 5.133, 23.427], [4.511, 1.872, 16.39], [7.924, 5.132, 23.478], [4.115, 5.128, 21.95], [4.969, 6.74, 15.605], [5.485, 1.632, 23.422], [9.382, 6.719, 17.803], [6.917, 5.125, 19.236], [8.094, 1.939, 14.203], [6.388, 2.793, 14.776], [8.254, -0.121, 21.669], [0.28, -0.122, 21.479], [5.529, -0.122, 21.469], [3.462, 0.317, 15.423], [9.365, 5.132, 21.954], [0.053, 0.295, 15.689], [9.41, 3.343, 17.875], [10.28, 5.844, 15.374], [7.072, 6.506, 16.375], [7.675, 8.635, 16.949], [3.485, 1.742, 14.019], [5.584, 9.54, 13.498], [1.879, 1.103, 16.535], [8.693, 1.44, 15.986], [8.74, 5.186, 16.606], [9.159, 9.491, 13.007], [7.434, -0.067, 13.911], [2.886, 6.234, 15.943], [6.877, 0.034, 17.608], [1.519, 7.966, 15.01], [1.227, 8.613, 16.896], [3.036, 8.374, 18.018], [9.212, 3.576, 14.375], [0.293, 4.589, 13.858], [4.906, 4.626, 16.072], [1.715, 2.952, 12.566], [-0.4, 5.139, 19.855], [3.57, 8.57, 15.636], [9.901, 0.875, 13.838]]}, "run_times": ["melt and quench of 2 cells with the learned potential PET-MAD, 64 runs (168 atoms): 2,238 to 5,325 s each on 4 vCPUs (AMD EPYC, Intel Xeon).", "r²SCAN relaxation, 127 runs (168 atoms): 553 to 5,381 s each on 16 vCPUs (AMD EPYC, Intel Xeon).", "HSE06 single point, 4 runs (168 atoms): 785 to 1,457 s each on 16 vCPUs (AMD EPYC, Intel Xeon)."]}